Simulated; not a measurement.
{"formula": "Ag2GaBS4", "space_group": "I-4", "property": "point defect", "of": {"defect": "F on S's site"}, "method": {"name": "r²SCAN supercell at one k-point, searched from several starting structures in PBEsol, corrected for its size, and set against HSE06's band edges", "program": "VASP 6.6.1, with our DFT code for the band edges and the permittivity, and pydefect 0.10.1 for the correction", "known_error": "Twenty donors' levels were 0.15 eV from measured ones on average, but the seven deeper than 0.1 eV were 0.4 off and the worst 1.4; formation energies were 0.5 eV off for Schottky and Frenkel pairs, nearly all in halides, and a like calculation of neutral oxygen vacancies was 0.8 eV off."}, "notes": ["Charges from +1 to −3 were calculated, in a supercell of 48 atoms whose images lie 10.1 Å apart. There, at one mean-value k-point, away from Γ, VASP relaxed 19 defect structures with PBEsol, and then, with r²SCAN, the best at each charge that the defect held. A relaxation stops, often at its first step in the second functional, once it is predicted to gain under 4 meV more in the first or 8 meV in the second, and that gain is counted. One that runs out of steps may have up to 50 meV left. The size correction (after Kumagai and Oba) uses a static permittivity of 9.0 to 9.5 by axis.", "Only the nearest neighbours are listed, so longer bonds may be left out.", "The remaining notes are on the crystal's structure and ground state.", "r²SCAN puts Cu's and Ag's filled d levels too high, so such a compound's gap is typically 0.6 to 1.1 eV too narrow, and can close."], "caution": "Some of these results are doubtful; see the notes after them.", "values": {"stable_charges": null, "transition_levels": null, "formation_energy_with_fermi_level_at_valence_band_top_eV": null, "formation_energy_with_fermi_level_in_mid_gap_eV": null}, "structure": {"cell": {"a": 5.611, "c": 9.543}, "sites": [["Ag", "2a", 0, 0, 0], ["Ag", "2c", 0, 0.5, 0.25], ["Ga", "2b", 0, 0, 0.5], ["B", "2d", 0, 0.5, 0.75], ["S", "8g", 0.1853, 0.2802, 0.637]], "relaxed_in": "r²SCAN", "starting_structure": "a calculated one from the Alexandria database"}, "ground_state": {"method": "r²SCAN", "program": "our DFT code", "energy_above_hull_meV_per_atom": 20, "magnetic_order": "none"}, "notes_on_the_results": {"notes": ["The band edges are HSE06's, by our DFT code, 2.8 eV apart. Aligned by the mean electrostatic potential, HSE06's valence-band top lies 0.51 eV below r²SCAN's, and its conduction-band bottom 0.21 eV above r²SCAN's, whose gap is 2.09 eV with the supercell's settings. Unless it is said below, a deep level stays put while those edges move, so its depth changes by that edge's shift.", "The defect's levels aren't settled, since at a charge of −3 the whole cell rearranged. Started from the same rearrangement, the perfect supercell gains nothing that matters in PBEsol, so the rearrangement is the defect's own, and reaches too far for this cell.", "The study goes on without counting those runs of the defect, so none of the numbers below is settled. As the Fermi level rises through the gap, the defect's charge goes from +1 to −1. (+1/−1) lies 1.39 eV above the valence-band top and 1.43 eV below the conduction-band bottom. It takes more than one electron at once (negative U), and there the charge 0 lies 0.20 eV higher. A missing state could only deepen the donor level.", "At a charge of +1, it has 1 B at 1.39 Å, where S had 1 B at 1.94 Å, 1 Ga at 2.29 Å and 2 Ag at 2.52 to 2.60 Å (of which 2 Ag are now 3.18 to 3.30 Å away and 1 Ga is now 3.11 Å away), and lies 0.6 Å off the site. At a charge of −1, it has 1 B at 1.40 Å and 1 Ag at 2.59 Å, where S had 1 B at 1.94 Å, 1 Ga at 2.29 Å and 2 Ag at 2.52 to 2.60 Å (of which 1 Ag is now 2.99 Å away and 1 Ga is now 2.66 Å away), and lies 0.9 Å off the site, and one Ga atom has moved 1.0 Å off its site.", "Formation energy, not settled: 1.90 eV with the Fermi level in mid-gap (0.52 eV at the valence-band top and 0.49 eV at the conduction-band bottom), under the conditions of growth that favour the defect most, with chemical potentials, counted from the elements at 0 K, of −3.82 eV for F and −0.47 eV for S, in equilibrium with elemental Ag, solid AgBS₂ (structure by analogy), solid BF₃ from the Materials Project and solid B₂S₃ from our own calculations. These energies put the crystal 20 meV per atom above its competing phases of other formulas, which is within the functional's error, so it is taken as level with them, which narrows the chemical potentials' range or fixes them.", "At a charge of 0 the defect can capture a hole from the valence-band top, which frees 1.59 eV. Its luminescence isn't settled, since its levels aren't, so these numbers are only for information. The atoms then move, by 12.9 amu^½ Å in mass-weighted distance, and give 0.63 eV to phonons, so the emission peaks at 0.97 eV. By the forces that set off that motion, the phonons' mean energy is 18 meV, and so the Huang–Rhys factor is 34. That makes the band 0.25 eV wide at half its height in the cold, and 0.43 eV at 300 K. The two states' parabolas cross 0.37 eV up, which is the classical barrier to capture without light. Any error in HSE06's gap passes into these energies. This capture is at the level (+1/0), 1.59 eV above the valence-band top and 1.23 eV below the conduction-band bottom. That isn't among the levels above, since the state at a charge of 0 misses being stable by 0.20 eV where it comes nearest. In that state, with one unpaired electron and 56% of the atoms' spin on one Ga, one Ag and one S, it has 1 B at 1.38 Å, where S had 1 B at 1.94 Å, 1 Ga at 2.29 Å and 2 Ag at 2.52 to 2.60 Å (of which 2 Ag are now 3.00 to 3.07 Å away and 1 Ga is now 3.82 Å away), and lies 0.6 Å off the site, and one S atom has moved 1.2 Å towards the defect's site.", "At a charge of −3 at least one starting structure didn't settle, or rearranged the whole cell, and is left out.", "These further numbers aren't settled. Another state at a charge of −3 isn't counted, since the whole cell rearranged. If it is counted, then by r²SCAN's own states, at +1, 0, −1, −2 and −3, (−1/−3) lies 0.00 eV below the conduction-band bottom."]}, "run_times": {"this_property": ["Our DFT code, r²SCAN single point (8 atoms, 4×4×4 k-mesh): 8 s on 4 vCPUs (AMD EPYC).", "Our DFT code, HSE06 single point with band energies (8 atoms, 4×4×4 k-mesh, bands at 1 k-point): 25 s on 16 vCPUs (AMD EPYC).", "Our DFT code, r²SCAN single point with band energies (8 atoms, 5×5×5 k-mesh, bands at 4 k-points): 7 s on 4 vCPUs (AMD EPYC).", "Our DFT code, r²SCAN DFPT Γ-point phonons, permittivity and Born charges with their ground state (8 atoms, 5×5×5 k-mesh, further k-points of its own for the field's response): 21 s on 16 vCPUs (AMD EPYC).", "pydefect, finite-size charge corrections, 26 runs: 2 to 3 s each on 4 vCPUs, summing to 55 s.", "Its runs, timed or not, include those on the perfect crystal, and any on an element, but not those behind its hull of competing phases."]}}